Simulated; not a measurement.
{"formula": "Mg4Ni2Ga3", "space_group": "C2/m", "property": "optical response and colour of a metal", "method": {"name": "r²SCAN", "program": "dft", "known_error": "In our tests on 21 metals, its reflectance near 633 nm missed the measured one by 4 percentage points in the median, but by 19 to 28 in copper, TiN and AuAl₂, and in an earlier test by 38 in VN."}, "notes": ["The spectrum is that of independent particles, without local fields or spin–orbit coupling. The free electrons' damping isn't calculated, but taken as 0.1 eV. The transitions between bands are smeared by 0.1 eV, and their lifetimes, which would smooth peaks and dips, are left out.", "A reflectance is a flat surface's at normal incidence, and the colour is that of its mirror reflection in daylight. They and ε are means over polarisations. The film is free-standing and has that mean ε, and the sunlight is AM1.5G. The sphere is far smaller than the wavelength, and a value for a range is a mean over photon energy. The dip is the lowest clear local minimum from 390 to 750 nm, and its place is only rough.", "The lowest plasmon is taken as the first energy at which ε₁ rises through zero with an ε₂ under 2, or under 5 if that zero is sharp. The strongest peak of energy loss can lie far higher. Over 8 eV ε₁ often grazes zero, so the plasmon can be many eV wide, and another zero could have counted. Its energy hasn't been tested against measurement."], "structure": {"cell": {"a": 13.493, "b": 4.089, "c": 5.456, "beta": 97.7}, "sites": [["Mg", "4i", 0.2204, 0, 0.1908], ["Mg", "4i", 0.4144, 0, 0.6298], ["Ni", "4i", 0.4105, 0, 0.1042], ["Ga", "2a", 0, 0, 0], ["Ga", "4i", 0.1348, 0, 0.6892]], "relaxed_in": "r²SCAN", "starting_structure": "a calculated one from the Alexandria database"}, "values": {"unscreened_plasma_energy_of_free_electrons_eV": 4.89, "least_unscreened_plasma_energy_over_polarisations_eV": 4.03, "polarisation_of_plasmon_and_onset": "in the direction in which the crystal conducts best", "lowest_plasmon_eV": 14.07, "interband_onset_eV": null, "reflectance_percent": {"450 nm": 54, "550 nm": 54, "633 nm": 61, "650 nm": 63}, "permittivity_at_633_nm": {"ε1": -7.5, "ε2": 18}, "dip_in_reflectance": {"wavelength_nm": 520, "reflectance_percent": 53}, "interband_ε2": {"0.5 eV": 84, "0.75 eV": 47, "1 eV": 39, "1.25 eV": 30, "1.5 eV": 23, "2 eV": 17, "3 eV": 17, "5 eV": 5.4}, "plasmonic_quality_−ε1/ε2_at_633_nm": 0.42, "colour_CIELAB": {"L*": 79, "a*": 4, "b*": 1, "C*": 4}, "sunlight_absorbed_by_an_opaque_piece_percent": 36, "daylight_through_a_10_nm_film_percent": 26, "width_of_hyperbolic_range_eV": 0.0, "absorption_of_a_small_sphere_in_water_um2_per_um3": {"400 to 700 nm": 15, "700 to 1350 nm": 4.6}, "mean_interband_ε2_from_800_to_2500_nm": 40}, "ground_state": {"method": "r²SCAN", "program": "dft", "energy_above_hull_meV_per_atom": 48, "magnetic_order": "none"}, "notes_on_the_results": {"notes": ["The free electrons' plasma energy is 4.89 eV (5.6 along b, 4.9 at 44° from c and 4.0 at 37° from a). The plasmon is given for light polarised in the direction in which the crystal conducts best. With the transitions between bands, the lowest plasmon lies at 14.07 eV, where that polarisation's ε₁ rises through zero and ε₂, with the free electrons' part, is 0.33.", "For light polarised in the direction in which the crystal conducts best, the ε₂ of the transitions between bands is already over 1 at 0.3 eV, the lowest energy that is looked at, so no onset is given. A clear window, in which it stays under 1 just above the plasmon, is looked for only where the plasmon lies under 5 eV.", "At 633 nm, depending on the polarisation, the reflectance runs from 60 to 63%, a contrast of 3 points.", "The absorption of a small sphere of it in water has no strong, clear peak between 0.5 and 5 eV, but rises to 88 μm² per μm³ by 5 eV. The sphere's plasmon needs ε₁ near −3.5 and a small ε₂.", "From 1.48 eV to 1.65 eV, ε₁ is negative for one polarisation and positive for another. But to count as hyperbolic it has to be larger in size than ε₂ in both, and no such range is 0.05 eV wide. Within that stretch it comes nearest at 1.56 eV, where ε is −14 + 22i at 32° from a and 0.95 + 29i at 24° from c."]}, "run_times": {"this_property": ["r²SCAN single point with independent-particle optics (9 atoms, 432 k-points, 216-point k-mesh for the optics, 114 bands, k·p interpolation between the k-points): 1.9 min on 4 vCPUs (AMD EPYC)."]}}